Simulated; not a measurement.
{"formula": "Pd4AuHgAs", "space_group": "P4/mmm", "property": "Mössbauer parameters", "of": {"nucleus": "197Au"}, "method": {"name": "r²SCAN", "program": "dft", "known_error": "Those of linear gold(I) were 11 to 38% too small, and those of square-planar gold(III) up to 1.9 mm/s off, most of all where the measured one is near zero."}, "notes": ["Spin–orbit coupling is left out, which can move the gradients at and beside Au and Hg. In our tests it moved some heavy elements' by next to nothing, and Bi's in Bi₂Se₃ by over half."], "values": {"sites": {"Au": {"isomer_shift_mm_per_s": null, "quadrupole_splitting_mm_per_s": -0.44, "Vzz_1e21_V_per_m2": -4.19, "asymmetry": 0, "Vzz_axis": "along c"}}}, "structure": {"cell": {"a": 4.064, "c": 7.084}, "sites": [["Pd", "4i", 0, 0.5, 0.2936], ["Au", "1a", 0, 0, 0], ["Hg", "1c", 0.5, 0.5, 0], ["As", "1b", 0, 0, 0.5]], "relaxed_in": "r²SCAN", "starting_structure": "a calculated one, made by putting other elements into a structure from the Materials Project or the Crystallography Open Database and relaxing it with the learned potential PET-OMat"}, "ground_state": {"method": "r²SCAN", "program": "dft", "energy_above_hull_meV_per_atom": 0, "magnetic_order": "none"}, "notes_on_the_results": {"notes": ["The parameters are for atoms at rest. Velocities are for the γ ray of 77.3 keV. The splitting has the sign of eQVzz, for the ground level's tabulated quadrupole moment Q of +547 mb (Stone, IAEA, INDC(NDS)-0833, 2021).", "At Au the isomer shift comes out as +0.42 mm/s.", "At Au, a coarser mesh of k-points changes the quadrupole splitting by 0.03 mm/s.", "By Löwdin's projections in the DFT code, Au's d orbitals hold 9.77 electrons, and dxy + dx²−y² − (dxz + dyz)/2 − dz² is +0.02, with z along the axis of Vzz. These counts move charge from anions to cations, so they compare only between sites with like neighbours, and to about 0.03 electron. A positive imbalance makes Vzz more positive, but uneven p orbitals, which aren't counted, often outweigh it.", "The isomer shift is against a source in Pt, from the density at the nucleus by a straight line that is fitted to the measured shifts of 12 sites. It misses those by nearly a fifth of their range, so the shift isn't given as a value."]}, "run_times": {"this_property": ["r²SCAN single point with electric field gradients (7 atoms, 3,136 k-points): 76 s on 4 vCPUs (Intel Xeon).", "r²SCAN single point with electric field gradients on a coarser k-mesh as a check (7 atoms, 1,536 k-points): 43 s on 4 vCPUs (Intel Xeon).", "r²SCAN single point (7 atoms, 720 k-points): 36 s on 4 vCPUs (Intel Xeon).", "Together these used 10 vCPU-minutes."]}}